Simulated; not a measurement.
{"formula": "RbUOSe2", "space_group": "P2_1/m", "property": "effective masses", "method": {"name": "r²SCAN+rVV10 without spin–orbit coupling or phonons, as the bare bands' conductivity masses, averaged over each edge's carriers at 300 K", "program": "The DFT code and BoltzTraP2 26.3.1"}, "notes": ["A carrier's mass is the harmonic mean over directions.", "The distance to the next band is the least at one k-point, among the states within 0.1 eV of the edge.", "The moments are held in their order, which a real crystal may have lost at 300 K. Another order, even of nearly the same energy, can halve or double a heavy mass.", "Values are capped at 50 mₑ. A heavier mass is only rough, and the interpolation's noise can make it far too light.", "In reality an actinide's 5f bands are much changed by spin–orbit coupling and by correlation, which are left out, so the figures for any edge that is made of them are only a rough guide.", "The remaining notes are on the crystal's structure and ground state.", "A partly filled 5f shell has several states in r²SCAN, and a calculation can end in one that is up to 0.1 eV per atom above the lowest, with another gap and another ranking of the magnetic orders.", "The ground state's moments on uranium are the spins alone, without the orbital moments that spin–orbit coupling brings. The real moments on uranium, and their order, may be quite different, or they may vanish.", "r²SCAN puts the filled 5f levels of uranium too high and the empty ones too low, so the real gap may be much wider than r²SCAN's.", "With spin–orbit coupling a gap in r²SCAN+rVV10 is usually too narrow, so it needn't be nearer the real one than the gap without.", "r²SCAN+rVV10 can choose the wrong magnetic order, or give one to a crystal that really has none."], "caution": "Some of these results are doubtful; see the notes after them.", "values": {"electron_mass_mₑ": 23, "electron_masses_by_direction_mₑ": {"along b": 8.1, "at 17° from the normal to the ab plane": "over 50", "at 17° from a": "over 50"}, "electron_density_of_states_mass_mₑ": 13, "effective_density_of_conduction_states_at_300_K_per_cm3": 1.2e+21, "distance_to_the_next_conduction_band_of_its_spin_eV": 0.03, "hole_mass_mₑ": "over 50", "hole_masses_by_direction_mₑ": {"at 10° from the normal to the ab plane": "over 50", "along b": "over 50", "at 10° from a": "over 50"}, "hole_density_of_states_mass_mₑ": 28, "effective_density_of_valence_states_at_300_K_per_cm3": 3.8e+21, "distance_to_the_next_valence_band_of_its_spin_eV": 0.03}, "structure": {"cell": {"a": 7.642, "b": 4.255, "c": 9.183, "beta": 105.4}, "sites": [["Rb", "2e", 0.1843, 0.25, 0.316], ["U", "2e", 0.3095, 0.25, 0.8244], ["O", "2e", 0.0609, 0.25, 0.7656], ["Se", "2e", 0.6605, 0.25, 0.3651], ["Se", "2e", 0.6918, 0.25, 0.9601]], "relaxed_in": "r²SCAN+rVV10", "starting_structure": "a calculated one from the Alexandria database"}, "ground_state": {"method": "r²SCAN+rVV10", "program": "dft", "energy_above_hull_meV_per_atom": 70, "magnetic_order": "antiferromagnetic"}, "notes_on_the_results": {"notes": ["Electrons: 8.08 mₑ along b, 180 at 17° from the normal to the ab plane and 400 at 17° from a, with a harmonic mean of 22.8. Their density-of-states mass, with all bands and valleys, is 13.1 mₑ. At the edge's own wavevector, the next band of its spin lies 0.15 eV higher. Among the states within 0.1 eV of the edge, that vertical distance falls to about 0.03 eV.", "Holes: 1000 mₑ at 10° from the normal to the ab plane, 2100 along b and 3100 at 10° from a, with a harmonic mean of 1700. Their density-of-states mass, with all bands and valleys, is 28.5 mₑ. At the edge's own wavevector, the next band of its spin lies 0.04 eV lower. Among the states within 0.1 eV of the edge, that vertical distance falls to about 0.03 eV.", "HSE06 puts a band edge in another valley, so the masses may differ from these.", "The gap of these bands, 1.04 eV, is well under HSE06's, 2.65, so their edges may be other states than the real ones, or have other shapes.", "The magnetic cell is twice as large as the crystal's primitive cell. That folds the bands, so the next band can be the same one, brought from another wavevector."], "on_the_method": {"known_error": "We have no test on magnets or on bands as narrow as its electrons' and holes', whose masses depend strongly on the functional, and whose real carriers often hop as small polarons."}}, "run_times": {"this_property": ["r²SCAN+rVV10 single point with band energies, 5 runs (20 atoms, 72 k-points, spin-polarised): from 29 s (bands at 46 k-points) to 4.0 min (bands at 320 k-points) on 16 vCPUs, summing to 13 min.", "BoltzTraP2, band interpolation and Boltzmann transport (20 atoms, 14 bands, 228 irreducible k-points): 3 s on 4 vCPUs (AMD EPYC).", "Together these used 3.4 vCPU-hours."]}}